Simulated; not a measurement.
{"formula": "Ni3PaO6", "space_group": "R3", "property": "refractive index and optical absorption", "method": {"name": "r²SCAN+U by independent particles, moved to HSE06's gap, without excitons, local fields, phonons or spin–orbit coupling", "program": "dft", "known_error": "We have no test on magnets, and in our tests on 54 other crystals with direct gaps over 1.2 eV, it missed the refractive index measured below the gap by 3% on average."}, "notes": ["HSE06 can hold up moments and open a false gap in a compound that is really a metal, as many with one d electron or a mixed valence are.", "The onsets share the error of HSE06's gap. In our tests on 44 magnetic insulators of 3d metals, HSE06 missed the measured gap, mostly an edge of absorption, by 0.7 eV on average, and was usually too wide.", "The remaining notes are on the crystal's structure and ground state.", "Few compounds of Pa have been made, so a missing competing phase is likelier than usual.", "In our tests on oxides of divalent Mn or Ni, the gap in r²SCAN with a U was mostly too narrow, by up to 1.8 eV.", "r²SCAN+U can choose the wrong magnetic order, or give one to a crystal that really has none."], "caution": "Some of these results are doubtful; see the notes after them.", "structure": {"cell": {"a": 5.223, "c": 13.96}, "sites": [["Ni", "3a", 0, 0, 0], ["Ni", "3a", 0, 0, 0.2015], ["Ni", "3a", 0, 0, 0.5067], ["Pa", "3a", 0, 0, 0.7125], ["O", "9b", 0.0131, 0.706, 0.5985], ["O", "9b", 0.014, 0.3919, 0.7685]], "relaxed_in": "r²SCAN+U (U = 2.4 eV on Ni)", "starting_structure": "a calculated one from the Alexandria database"}, "values": {"refractive_index_at_long_wavelengths": 2.66, "electronic_permittivity": 7.07, "refractive_index_at_589_nm": 3.14, "refractive_index_at_589_nm_by_polarisation": {"across c": 3.2, "along c": 3.05}, "birefringence_at_long_wavelengths": 0.589, "birefringence_at_589_nm": 0.848, "abbe_number": null, "onset_of_direct_absorption_at_1_per_μm_eV": 1.63, "onset_above_band_gap_eV": 0.14, "onset_of_direct_absorption_at_10_per_μm_eV": 1.73, "direct_absorption_at_589_nm_per_μm": 35, "efficiency_of_an_ideal_solar_cell_0.5_μm_thick_by_direct_absorption_percent": 26.8}, "ground_state": {"method": "r²SCAN+U", "program": "dft", "energy_above_hull_meV_per_atom": 118, "magnetic_order": "antiferromagnetic"}, "notes_on_the_results": {"notes": ["Every transition is moved up by 1.12 eV, which makes the least direct gap 1.63 eV, as in HSE06. The band gap in HSE06 is 1.49 eV, and without phonons nothing is absorbed between the two.", "The transition across r²SCAN+U's least direct gap is forbidden or nearly so: its Kane energy 2|p|²/m is under 0.01 eV. No transition at that point up to 3.0 eV higher has a mean Kane energy of 1 eV.", "Some polarisation reaches 1 per μm at 1.63 eV, and at 1.90 eV all of them do, a spread of 0.27 eV. By axis, it is first reached at 1.63 eV across c and 1.64 eV along c.", "Up to 9 eV, the mean ε₂, smoothed by 0.1 eV, has peaks of 8.5 at 2.1 eV and 5.3 at 6.5 eV.", "Light of 589 nm lies above the direct gap, so the index there is the real part of a complex one, which we haven't tested and which can change fast with the wavelength. The mean index doesn't rise from 656 nm to 486, where it is 3.57 and 2.03, so it has no Abbe number.", "Sunlight (AM1.5G) offers 29.2 mA/cm² above the band gap of 1.49 eV, of which a film 500 nm thick on a mirror, with no reflection at its front, absorbs 24.4 by direct transitions. With only the radiative loss of a perfect absorber with that gap, a film's efficiency would be 26.8%. That is as uncertain as the absorption near the edge.", "The shift exceeds the gap that it corrects, so the strength of the absorption near the edge is uncertain. Where that absorption is strong, the index is uncertain too, even at long wavelengths. In a magnet one shift for all transitions is crude, and those within an ion's own shell, which colour many such crystals, are missing. Its magnetic order, with its orbitals, has less symmetry than the given structure, and so adds to any difference between polarisations. Domains, or warmth, would average that part out. If p, d or f levels of Pa form a band edge, spin–orbit coupling mixes them, which can brighten a weak or forbidden transition, though not one that parity forbids, and can shrink the spread between polarisations. r²SCAN+U misplaces the f levels of Pa, so the transitions from or to them are unreliable.", "The order of its spins splits polarisations that the given structure makes alike, so the spread of the onsets is unsure, and the birefringence may owe something to that order.", "The remaining notes are on the crystal's structure and ground state.", "In its magnetic order, a distortion strains the crystal by up to 2.8% and shifts atoms by up to 0.08 Å, which is averaged out in the structure that is given."]}, "run_times": {"this_property": ["HSE06 single point with band energies (20 atoms, 32 k-points, bands at 3 k-points, spin-polarised): 7.4 min on 16 vCPUs (Intel Xeon).", "r²SCAN+U single point with independent-particle optics, 2 runs (20 atoms, 500 k-points, spin-polarised): 5.8 min (1 k-point for the optics, 79 empty bands) and 50 min (106 empty bands, k·p interpolation between the k-points) on 16 vCPUs (AMD EPYC).", "Together these used 17 vCPU-hours."]}}